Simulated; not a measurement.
{"formula": "CsCeS2F", "space_group": "P2_1/m", "property": "electric field gradients and quadrupole couplings", "method": {"name": "r²SCAN+rVV10", "program": "dft", "known_error": "In our tests on 74 crystals, 83 quadrupole couplings of various elements lay typically 10% from the measured ones, and within 25% four times in five, though small ones can be far off."}, "notes": ["The gradients are for atoms at rest. Vzz is the tensor's principal value of largest size. A coupling is the size of eQVzz/h, for the isotope's tabulated quadrupole moment Q (Stone, IAEA, INDC(NDS)-0833, 2021). A site's number counts its element's sites in the structure's order.", "Spin–orbit coupling is left out, which can move the gradients at and beside Ce. In our tests it moved some heavy elements' by next to nothing, and Bi's in Bi₂Se₃ by over half.", "The remaining notes are on the crystal's structure and ground state.", "The gap in r²SCAN+rVV10 is typically 20 to 30% too narrow, by our tests."], "values": {"sites": {"Cs": {"Vzz_1e21_V_per_m2": -3.72, "asymmetry": 0.03, "isotope": "133Cs", "quadrupole_coupling_size_MHz": 0.308, "highest_NQR_line_MHz": 0.066}, "Ce": {"Vzz_1e21_V_per_m2": 10.4, "asymmetry": 0.18}, "S1": {"Vzz_1e21_V_per_m2": 0.54, "asymmetry": 0.1, "Vzz_axis": "at 53° to its shortest bond (to Ce)", "isotope": "33S", "quadrupole_coupling_size_MHz": 0.903, "highest_NQR_line_MHz": 0.452}, "S2": {"Vzz_1e21_V_per_m2": -0.73, "asymmetry": 0.67, "Vzz_axis": "towards a neighbouring Ce", "isotope": "33S", "quadrupole_coupling_size_MHz": 1.22, "highest_NQR_line_MHz": 0.653}, "F": {"Vzz_1e21_V_per_m2": 1.78, "asymmetry": 0.18}}}, "structure": {"cell": {"a": 8.186, "b": 4.132, "c": 9.173, "beta": 106.51}, "sites": [["Cs", "2e", 0.2055, 0.25, 0.3073], ["Ce", "2e", 0.3223, 0.25, 0.8264], ["S", "2e", 0.6618, 0.25, 0.3561], ["S", "2e", 0.6716, 0.25, 0.9695], ["F", "2e", 0.0512, 0.25, 0.7681]], "relaxed_in": "r²SCAN+rVV10", "starting_structure": "a calculated one from the Alexandria database"}, "ground_state": {"method": "r²SCAN+rVV10", "program": "dft", "energy_above_hull_meV_per_atom": 56, "magnetic_order": "none"}, "notes_on_the_results": {"notes": ["By Löwdin's projections, S1's p orbital along the axis of Vzz holds 1.52 electrons, and the two across it 1.54 each on average; S2's p orbital along the axis of Vzz holds 1.55 electrons, and the two across it 1.52 each on average. These counts move charge from anions to cations, so they compare only between sites with like neighbours, and to about 0.03 electron. In our tests an imbalance of under 0.2 electron followed the gradient poorly."]}, "run_times": {"this_property": ["r²SCAN+rVV10 single point with electric field gradients (10 atoms, 144 k-points): 27 s on 16 vCPUs (Intel Xeon).", "r²SCAN+rVV10 single point (10 atoms, 144 k-points): 19 s on 16 vCPUs (Intel Xeon).", "Together these used 12 vCPU-minutes."]}}